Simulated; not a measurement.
{"formula": "CsTcF5", "space_group": "Imma", "property": "band gap", "method": {"name": "HSE06, without phonons or spin–orbit coupling", "program": "dft", "known_error": "In our one test on a magnet of a 4d or 5d metal HSE06's gap was about 2 eV wider than the measured one, and in 44 magnetic insulators of 3d metals it missed by 0.7 eV on average."}, "notes": ["Excitations within a partly filled d shell can absorb light far below this gap.", "Coordinates of k are in the reciprocal axes of the conventional cell.", "The remaining notes are on the crystal's structure and ground state.", "r²SCAN can choose the wrong magnetic order, or give one to a crystal that really has none."], "caution": "The crystal's structure or ground state is in some doubt; see the notes after the results.", "values": {"band_gap_eV": 3.54, "gap_type": "indirect, but nearly direct", "valence_top_at": "zone-boundary point k = (0.5, 0, 0.5)", "conduction_bottom_at": "Γ", "least_direct_gap_eV": 3.55, "least_direct_gap_at": "Γ"}, "structure": {"cell": {"a": 7.868, "b": 8.494, "c": 8.394}, "sites": [["Cs", "4e", 0, 0.25, 0.7259], ["Tc", "4c", 0.25, 0.25, 0.25], ["F", "4e", 0, 0.25, 0.2979], ["F", "8g", 0.25, 0.0242, 0.25], ["F", "8i", 0.2112, 0.25, 0.0248]], "relaxed_in": "r²SCAN", "starting_structure": "a calculated one from the Alexandria database"}, "ground_state": {"method": "r²SCAN", "program": "dft", "energy_above_hull_meV_per_atom": 39, "band_gap_eV": 1.95, "magnetic_order": "antiferromagnetic"}, "notes_on_the_results": {"notes": ["The remaining notes are on the crystal's structure and ground state.", "The crystal lies 39 meV per atom above another structure of this formula, one built by analogy with a form of RbCrF₅, in space group Pmc2_1."]}, "run_times": {"this_property": ["HSE06 single point with band energies (14 atoms, 3×3×3 k-mesh, bands at 6 k-points, spin-polarised): 39 s on 16 vCPUs (Intel Xeon)."]}}